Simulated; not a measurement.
{"formula": "Zr5Al3C", "space_group": "P6_3/mcm", "property": "vacancy", "of": {"defect": "Al vacancy", "charge": 0}, "method": {"name": "r²SCAN supercell, relaxed in a fixed cell", "program": "dft", "known_error": "In 25 pure metals the vacancy's energy was 0.3 eV from the measured one on average and up to 1.1 eV off; no alloy or metallic compound was checked, and of magnetic compounds only two oxides, whose O vacancies were 0.3 and 0.9 eV too high."}, "notes": ["It is in a supercell of 54 atoms that repeats every 10.0 Å.", "In the compound the chemical potential of Al is at most its element's, and wherever it is lower, the vacancy costs less by as much."], "caution": "Some of these results are doubtful; see the notes after them.", "values": {"formation_energy_with_its_atom_put_in_its_element_eV": 2.38, "the_same_with_no_atom_moved_eV": 2.59, "element_as": "fcc Al (space group Fm-3m)", "change_of_net_moment_muB": 0.0}, "structure": {"cell": {"a": 8.317, "c": 5.628}, "sites": [["Zr", "4d", "1/3", "2/3", 0], ["Zr", "6g", 0.223, 0, 0.25], ["Al", "6g", 0.5992, 0, 0.25], ["C", "2b", 0, 0, 0]], "relaxed_in": "r²SCAN", "starting_structure": "a calculated one from the Materials Project"}, "ground_state": {"method": "r²SCAN", "program": "dft", "energy_above_hull_meV_per_atom": 61, "magnetic_order": "none"}, "notes_on_the_results": {"notes": ["Relaxing moves the nearest atoms: 9 Zr by between 0.12 Å inwards and 0.06 Å outwards; 2 Al by 0.07 Å outwards on average.", "A learned potential (PET-OMat) finds the crystal itself ready to distort, which may be its own error, so DFT started from the undistorted crystal. Other minima weren't looked for, and one may be lower."]}, "run_times": {"this_property": ["The learned potential PET-OMat, relaxations of a supercell with a vacancy (53 atoms, 1 defect position): 45 s on 16 vCPUs (AMD EPYC).", "r²SCAN relaxation in a fixed cell, 2 runs (3×3×3 k-mesh): 45 s (54 atoms, 4 steps) and 47 s (53 atoms, 5 steps) on 16 vCPUs (AMD EPYC).", "r²SCAN single point, 5 runs: from 31 s (53 atoms, 3×3×3 k-mesh) to 4.0 min (53 atoms, 3×3×3 k-mesh, spin-polarised) on 16 vCPUs (AMD EPYC), summing to 11 min.", "r²SCAN single point (18 atoms, 81 k-points): 11 s on 4 vCPUs (AMD EPYC).", "Together these used 3.6 vCPU-hours.", "Its runs, timed or not, include those on the perfect crystal, but not any shared ones behind its element's energy."]}}